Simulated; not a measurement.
{"formula": "AgInMo2O8", "space_group": "P-3m1", "property": "refractive index and optical absorption", "method": {"name": "r²SCAN by independent particles, moved to HSE06's gap, without excitons, local fields, phonons or spin–orbit coupling", "program": "dft", "known_error": "In our tests on 54 crystals with direct gaps over 1.2 eV, it missed the refractive index measured below the gap by 3% on average, while Abbe numbers were about a quarter too high, and absorption near the edge was often only half the measured."}, "notes": ["The onsets share the error of HSE06's gap. In our tests on 35 oxides of early transition metals to which it gave over 4 eV, HSE06's gap was always wider than the measured one, mostly an edge of absorption, by 1.0 eV on average.", "The remaining notes are on the crystal's structure and ground state.", "r²SCAN puts Cu's and Ag's filled d levels too high, so such a compound's gap is typically 0.8 to 1.5 eV too narrow, and can close."], "caution": "Some of these results are doubtful; see the notes after them.", "values": {"refractive_index_at_long_wavelengths": 1.93, "electronic_permittivity": 3.74, "refractive_index_at_589_nm": 1.98, "refractive_index_at_589_nm_by_polarisation": {"across c": 1.97, "along c": 2.0}, "birefringence_at_long_wavelengths": 0.03, "birefringence_at_589_nm": 0.026, "abbe_number": 30, "onset_of_direct_absorption_at_1_per_μm_eV": 4.78, "onset_above_band_gap_eV": 0.08, "onset_of_direct_absorption_at_10_per_μm_eV": 4.92, "direct_absorption_at_589_nm_per_μm": 0, "efficiency_of_an_ideal_solar_cell_0.5_μm_thick_by_direct_absorption_percent": 0.0}, "structure": {"cell": {"a": 5.83, "c": 6.509}, "sites": [["Ag", "1a", 0, 0, 0], ["In", "1b", 0, 0, 0.5], ["Mo", "2d", "1/3", "2/3", 0.21], ["O", "2d", "1/3", "2/3", 0.9472], ["O", "6i", 0.1653, 0.8347, 0.2959]], "relaxed_in": "r²SCAN", "starting_structure": "a calculated one from the Alexandria database"}, "ground_state": {"method": "r²SCAN", "program": "dft", "energy_above_hull_meV_per_atom": 27, "magnetic_order": "none"}, "notes_on_the_results": {"notes": ["Every transition is moved up by 1.28 eV, which makes the least direct gap 4.76 eV, as in HSE06. The band gap in HSE06 is 4.70 eV, and without phonons nothing is absorbed between the two.", "The transition across r²SCAN's least direct gap, at L, is forbidden or nearly so: its Kane energy 2|p|²/m is under 0.01 eV. The first transition at that point whose mean Kane energy is 1 eV or more lies 1.36 eV higher.", "The polarisations' onsets lie close together: their spread, from where one reaches 1 per μm to where all do, is 0.01 eV.", "Up to 12 eV, the mean ε₂, smoothed, has peaks of 1.4 at 5.2 eV, 6.8 at 6.5 eV and 5.5 at 9.4 eV.", "Spin–orbit coupling, which is left out, narrows the band gap by 0.07 eV, and may move the onsets by as much.", "The remaining notes are on the crystal's structure and ground state.", "Another structure of this formula, one from the Materials Project in space group C2, lies 7 meV per atom below the crystal."]}, "run_times": {"this_property": ["HSE06 single point with band energies (12 atoms, 36 k-points, bands at 3 k-points): 16 s on 16 vCPUs (AMD EPYC).", "r²SCAN single point with independent-particle optics, 2 runs (12 atoms, 5×5×5 k-mesh): 12 s (1 k-point for the optics, 31 empty bands) and 3.0 min (50 empty bands) on 4 vCPUs (AMD EPYC).", "Together these used 17 vCPU-minutes."]}}